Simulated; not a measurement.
{"material": "amorphous Al₂O₃ on Ge", "family": "amorphous insulators on silicon, germanium and other cubic channels", "design": {"channel": "Ge", "host": "Al", "guest": "Al", "share": 0.3, "nitrogen": 0}, "what": "one periodic stack of amorphous Al₂O₃ and Ge(001), with two interfaces", "formula": "Al60Ge88O106", "method": "A stack is periodic, with two abrupt interfaces on Ge(001), and has no native oxide, interlayer, hydrogen or fixed charge. The insulator has just enough extra anions to take the electrons of the faces' cut bonds. The insulator was melted and quenched between the faces by the learned potential PET-MAD, with every mass set to 25 u, under restraints that keep the channel whole, its back bonds free of anions, the anions apart and the film unpolarised. Then r²SCAN relaxed it for up to about eight steps at one k-point, with the channel's inner planes held, and lined up the two sides by the potentials at their atoms. The insulator's edges are medians over 6 cells of the glass alone, which PET-MAD quenched and r²SCAN relaxed. They are from PBE0 with 1/ε∞ of exact exchange, in one snapshot of PET-MAD's zero-point and 300 K vibrations. The channel's edges are HSE06's at r²SCAN's lattice, with the valence edge raised as spin–orbit coupling raises r²SCAN's. The code is our DFT code, but for the channel's lattice and spin–orbit shift and the glass's ε∞, which are VASP's.", "check_against_measurements": {"summary": "This method failed its check, against internal photoemission from one group on 12 channels and photoemission from seven groups on silicon. Between channels, a change in the insulator's conduction edge over the channel's valence edge was 0.68 eV off (root mean square), where 0.5 was allowed and predicting no change gives 0.70. A change of insulator was 0.69 eV off for electrons, against 0.64, and 0.87 for holes, against 0.92. Without silica, both were about twice as far off as predicting no change. Against internal photoemission, the conduction edges of insulators other than silica lay 0.5 eV too low on silicon, on average, and 0.5 eV too high on germanium. Barriers for holes were 0.7 eV too high on average, and Al₂O₃'s and HfO₂'s on silicon 0.9 to 2.3 eV too high. Nine of the alloy channels weren't compared, SiGe among them. The channel's gap, which the barrier for electrons subtracts, is unchecked, as are the density, the permittivity and the bonds.", "properties": {}}, "caveats": ["The potential feels no long-range field, and it sets where the ions near the interface end up, and so the interface's dipole. Melting eight pairs again in r²SCAN moved their mean barriers by up to 0.7 eV, and the standard errors leave that out.", "A stack has a gap if r²SCAN gives it over 0.3 eV at its one k-point. The others are averaged in, and the mean is unsound if they are the majority.", "By our own rule, a cell is partly crystallised if its cations' strongest Bragg peak is over half a perfect crystal's. Glassy ones have 0.15 to 0.4 of it, and some lie between.", "The hybrid's gaps of these glasses can miss those of real films by about 2 eV either way. Silica's is 9.9 eV against a measured 8.9 (Afanas'ev and Stesmans, 2000)."], "against_photoemission": "In this design's mean, the insulator's conduction edge over the channel's valence edge is 0.47 eV above one group's measured value, and the barrier for holes is 0.73 eV above what follows from that group's gap of the insulator.", "this_stack": {"electron_barrier_ev": 2.143, "hole_barrier_ev": 4.489, "r2scan_gap_at_one_k_point_ev": 0.908}, "mean_of_all_stacks": {"electron_barrier_ev": 2.698, "hole_barrier_ev": 3.934, "percent_with_a_gap": 90.0}, "partly_crystallised": false, "strongest_bragg_peak_of_the_cations": 0.165, "mean_atom_of_the_channel_faces": {"bonds_to_insulator_anions": 2.062, "bonds_to_insulator_cations": 0.062, "bonds_along_the_face": 0.0, "share_with_under_four_bonds": 0.0}, "largest_force_left_ev_angstrom": 0.044, "quench_ps": 13.8, "structure_from_learned_potential": {"lattice_angstrom": [[11.361, 0.0, 0.0], [0.0, 11.361, 0.0], [0.0, 0.0, 31.164]], "sites_fractional": [["Ge", 0.0001, 0.9994, 0.458], ["Ge", 0.2158, 0.2356, 0.4638], ["Ge", 0.021, 0.5162, 0.4525], ["Ge", 0.2415, 0.7247, 0.4479], ["Ge", 0.5154, 0.0222, 0.4641], ["Ge", 0.7344, 0.2467, 0.4525], ["Ge", 0.5279, 0.5458, 0.4507], ["Ge", 0.7372, 0.7475, 0.4489], ["Ge", 0.1237, 0.3689, 0.4106], ["Ge", 0.3673, 0.1291, 0.4184], ["Ge", 0.1271, 0.877, 0.4112], ["Ge", 0.3812, 0.6267, 0.402], ["Ge", 0.6215, 0.3853, 0.4095], ["Ge", 0.8677, 0.1191, 0.4115], ["Ge", 0.617, 0.8855, 0.4103], ["Ge", 0.874, 0.6239, 0.409], ["Ge", 0.9963, 0.2467, 0.366], ["Ge", 0.2532, 0.0035, 0.3673], ["Ge", 0.0008, 0.752, 0.3654], ["Ge", 0.2495, 0.4937, 0.3639], ["Ge", 0.4945, 0.2503, 0.368], ["Ge", 0.7479, 0.9984, 0.3643], ["Ge", 0.5018, 0.7588, 0.3622], ["Ge", 0.7518, 0.4998, 0.3639], ["Ge", 0.125, 0.125, 0.319], ["Ge", 0.375, 0.375, 0.319], ["Ge", 0.125, 0.625, 0.319], ["Ge", 0.375, 0.875, 0.319], ["Ge", 0.625, 0.125, 0.319], ["Ge", 0.875, 0.375, 0.319], ["Ge", 0.625, 0.625, 0.319], ["Ge", 0.875, 0.875, 0.319], ["Ge", 0.0, 0.0, 0.2734], ["Ge", 0.25, 0.25, 0.2734], ["Ge", 0.0, 0.5, 0.2734], ["Ge", 0.25, 0.75, 0.2734], ["Ge", 0.5, 0.0, 0.2734], ["Ge", 0.75, 0.25, 0.2734], ["Ge", 0.5, 0.5, 0.2734], ["Ge", 0.75, 0.75, 0.2734], ["Ge", 0.125, 0.375, 0.2278], ["Ge", 0.375, 0.125, 0.2278], ["Ge", 0.125, 0.875, 0.2278], ["Ge", 0.375, 0.625, 0.2278], ["Ge", 0.625, 0.375, 0.2278], ["Ge", 0.875, 0.125, 0.2278], ["Ge", 0.625, 0.875, 0.2278], ["Ge", 0.875, 0.625, 0.2278], ["Ge", 0.0, 0.25, 0.1823], ["Ge", 0.25, 0.0, 0.1823], ["Ge", 0.0, 0.75, 0.1823], ["Ge", 0.25, 0.5, 0.1823], ["Ge", 0.5, 0.25, 0.1823], ["Ge", 0.75, 0.0, 0.1823], ["Ge", 0.5, 0.75, 0.1823], ["Ge", 0.75, 0.5, 0.1823], ["Ge", 0.125, 0.125, 0.1367], ["Ge", 0.375, 0.375, 0.1367], ["Ge", 0.125, 0.625, 0.1367], ["Ge", 0.375, 0.875, 0.1367], ["Ge", 0.625, 0.125, 0.1367], ["Ge", 0.875, 0.375, 0.1367], ["Ge", 0.625, 0.625, 0.1367], ["Ge", 0.875, 0.875, 0.1367], ["Ge", 0.999, 0.9999, 0.0938], ["Ge", 0.2557, 0.2506, 0.088], ["Ge", 0.0001, 0.4982, 0.0897], ["Ge", 0.255, 0.7506, 0.0925], ["Ge", 0.5019, 0.0017, 0.0886], ["Ge", 0.7499, 0.2573, 0.0897], ["Ge", 0.5107, 0.4924, 0.0893], ["Ge", 0.7528, 0.7563, 0.0883], ["Ge", 0.1294, 0.3799, 0.0428], ["Ge", 0.3876, 0.1293, 0.0397], ["Ge", 0.1335, 0.8864, 0.0516], ["Ge", 0.3923, 0.6343, 0.0495], ["Ge", 0.628, 0.3678, 0.0361], ["Ge", 0.887, 0.1327, 0.0497], ["Ge", 0.6374, 0.8925, 0.0407], ["Ge", 0.8843, 0.6312, 0.0431], ["Ge", 0.0302, 0.2212, 0.0005], ["Ge", 0.2391, 0.0093, 0.0001], ["Ge", 0.0413, 0.7436, 0.0043], ["Ge", 0.2526, 0.5285, 0.0062], ["Ge", 0.5348, 0.1987, 0.981], ["Ge", 0.772, 0.0285, 0.9961], ["Ge", 0.5243, 0.7464, 0.0003], ["Ge", 0.7413, 0.5383, 0.9946], ["O", 0.9503, 0.6018, 0.7818], ["O", 0.2497, 0.4091, 0.8763], ["O", 0.9261, 0.3747, 0.6443], ["O", 0.7722, 0.1258, 0.6391], ["O", 0.52, 0.865, 0.7224], ["O", 0.0453, 0.7981, 0.9495], ["Al", 0.9102, 0.5304, 0.6379], ["Al", 0.555, 0.3528, 0.8997], ["Al", 0.8497, 0.4506, 0.9021], ["Al", 0.3846, 0.8998, 0.7426], ["O", 0.1546, 0.3472, 0.5964], ["O", 0.633, 0.6718, 0.7043], ["O", 0.2093, 0.843, 0.8814], ["Al", 0.9761, 0.5515, 0.5491], ["Al", 0.3829, 0.5866, 0.7758], ["O", 0.5727, 0.4518, 0.7179], ["Al", 0.2906, 0.2535, 0.8634], ["O", 0.2517, 0.9373, 0.5097], ["Al", 0.1146, 0.5987, 0.7875], ["Al", 0.0481, 0.3274, 0.7759], ["Al", 0.513, 0.5764, 0.6924], ["Al", 0.7053, 0.8898, 0.602], ["Al", 0.6419, 0.7974, 0.7425], ["O", 0.805, 0.5537, 0.8609], ["Al", 0.8838, 0.2154, 0.8233], ["O", 0.2569, 0.2985, 0.5118], ["O", 0.9919, 0.4212, 0.8878], ["Al", 0.0939, 0.2028, 0.7077], ["O", 0.7592, 0.1387, 0.8016], ["O", 0.8568, 0.7978, 0.8934], ["O", 0.2719, 0.6655, 0.7993], ["O", 0.1417, 0.6065, 0.7316], ["O", 0.6161, 0.3466, 0.8106], ["Al", 0.727, 0.1268, 0.6919], ["O", 0.7115, 0.1795, 0.5649], ["Al", 0.8528, 0.5074, 0.811], ["Al", 0.1922, 0.0012, 0.8724], ["O", 0.572, 0.1365, 0.6785], ["O", 0.4006, 0.44, 0.5691], ["Al", 0.1376, 0.0222, 0.5275], ["O", 0.9708, 0.289, 0.7257], ["O", 0.6292, 0.3648, 0.5458], ["Al", 0.4717, 0.0074, 0.5693], ["O", 0.5309, 0.5993, 0.7991], ["Al", 0.2552, 0.3853, 0.5588], ["O", 0.8952, 0.361, 0.8041], ["Al", 0.5184, 0.6664, 0.5994], ["O", 0.9331, 0.9625, 0.7923], ["O", 0.1806, 0.7796, 0.5744], ["O", 0.5978, 0.0017, 0.6027], ["O", 0.31, 0.221, 0.8064], ["O", 0.5003, 0.9638, 0.5156], ["Al", 0.794, 0.3328, 0.5495], ["Al", 0.2545, 0.7111, 0.8553], ["Al", 0.7623, 0.6333, 0.5682], ["O", 0.997, 0.9485, 0.5135], ["O", 0.4694, 0.7922, 0.9512], ["O", 0.0417, 0.0014, 0.8971], ["O", 0.5456, 0.9431, 0.8754], ["O", 0.8158, 0.3, 0.4949], ["Al", 0.546, 0.434, 0.5899], ["Al", 0.5716, 0.3135, 0.6903], ["O", 0.2165, 0.5444, 0.5526], ["O", 0.3365, 0.1336, 0.6482], ["O", 0.9063, 0.6875, 0.5415], ["O", 0.3888, 0.6306, 0.7202], ["O", 0.7316, 0.2813, 0.705], ["O", 0.4026, 0.9051, 0.7984], ["O", 0.4774, 0.0889, 0.9472], ["O", 0.5386, 0.3337, 0.9547], ["O", 0.3182, 0.7136, 0.4973], ["Al", 0.2449, 0.6831, 0.7041], ["Al", 0.2017, 0.1008, 0.6265], ["O", 0.1179, 0.4412, 0.8031], ["O", 0.2644, 0.6413, 0.9094], ["Al", 0.5245, 0.6163, 0.8561], ["O", 0.032, 0.5752, 0.6047], ["O", 0.7414, 0.5346, 0.7718], ["O", 0.7762, 0.8602, 0.6548], ["O", 0.0831, 0.1825, 0.6526], ["Al", 0.3293, 0.3093, 0.76], ["O", 0.8725, 0.525, 0.6967], ["O", 0.1884, 0.0051, 0.8132], ["Al", 0.5959, 0.4636, 0.7757], ["O", 0.5174, 0.0944, 0.807], ["O", 0.0988, 0.0582, 0.7299], ["Al", 0.0244, 0.1572, 0.9071], ["Al", 0.1745, 0.6353, 0.5967], ["O", 0.4206, 0.7291, 0.8618], ["Al", 0.5864, 0.2211, 0.5337], ["O", 0.0064, 0.8508, 0.697], ["Al", 0.8447, 0.6201, 0.7409], ["O", 0.6351, 0.164, 0.8783], ["O", 0.8832, 0.179, 0.8781], ["O", 0.4404, 0.257, 0.8808], ["O", 0.8613, 0.9774, 0.9553], ["Al", 0.5126, 0.8075, 0.8991], ["O", 0.7266, 0.7865, 0.5598], ["O", 0.789, 0.0136, 0.7233], ["O", 0.1627, 0.1786, 0.883], ["O", 0.1835, 0.955, 0.6494], ["O", 0.0103, 0.4671, 0.5052], ["Al", 0.4837, 0.0956, 0.8912], ["O", 0.3606, 0.9125, 0.5877], ["O", 0.796, 0.6309, 0.6271], ["O", 0.8396, 0.9618, 0.576], ["Al", 0.777, 0.6744, 0.8972], ["Al", 0.4148, 0.1308, 0.6948], ["O", 0.6364, 0.6442, 0.4738], ["O", 0.4347, 0.5, 0.4907], ["O", 0.1134, 0.6255, 0.8468], ["O", 0.9195, 0.238, 0.5754], ["Al", 0.7037, 0.7222, 0.6576], ["O", 0.1344, 0.116, 0.9791], ["O", 0.4325, 0.2717, 0.7175], ["O", 0.582, 0.3209, 0.6316], ["O", 0.6172, 0.5733, 0.5724], ["Al", 0.947, 0.8926, 0.9201], ["O", 0.5918, 0.7776, 0.6252], ["Al", 0.8638, 0.3645, 0.6969], ["O", 0.3552, 0.0524, 0.7383], ["Al", 0.0608, 0.0411, 0.7864], ["O", 0.8104, 0.5609, 0.9408], ["Al", 0.8631, 0.8846, 0.7006], ["O", 0.1193, 0.635, 0.4593], ["O", 0.8415, 0.4799, 0.567], ["O", 0.6339, 0.6455, 0.9823], ["O", 0.6283, 0.702, 0.8848], ["O", 0.958, 0.238, 0.9503], ["O", 0.3439, 0.0595, 0.8658], ["O", 0.1475, 0.09, 0.5757], ["Al", 0.6218, 0.1989, 0.8218], ["Al", 0.3428, 0.0635, 0.8046], ["Al", 0.3079, 0.8209, 0.5395], ["O", 0.4847, 0.1641, 0.57], ["Al", 0.8648, 0.8456, 0.5341], ["O", 0.7272, 0.3538, 0.9041], ["O", 0.4015, 0.697, 0.5665], ["O", 0.318, 0.4551, 0.9639], ["Al", 0.3636, 0.5773, 0.5316], ["Al", 0.1124, 0.4735, 0.8603], ["O", 0.2403, 0.699, 0.6461], ["Al", 0.6095, 0.1601, 0.6159], ["Al", 0.757, 0.2001, 0.9127], ["Al", 0.8365, 0.1109, 0.5876], ["O", 0.2607, 0.9071, 0.9595], ["O", 0.2547, 0.8361, 0.7198], ["Al", 0.134, 0.9265, 0.7018], ["O", 0.4952, 0.5528, 0.6383], ["O", 0.0237, 0.1865, 0.8011], ["O", 0.4837, 0.4944, 0.8884], ["O", 0.6069, 0.1614, 0.4807], ["Al", 0.2048, 0.776, 0.9354], ["O", 0.3941, 0.4376, 0.7771], ["O", 0.8154, 0.8508, 0.4799], ["O", 0.7031, 0.1509, 0.9653], ["O", 0.1713, 0.6595, 0.9865], ["Al", 0.3326, 0.5016, 0.9117], ["Al", 0.5412, 0.9431, 0.8188], ["O", 0.8007, 0.7715, 0.7343], ["Al", 0.7902, 0.9939, 0.7818], ["O", 0.1088, 0.1176, 0.4798], ["Al", 0.0272, 0.2854, 0.6129], ["Al", 0.2496, 0.8452, 0.6196], ["O", 0.6687, 0.8915, 0.7905], ["O", 0.1835, 0.2937, 0.7391]]}, "structure_after_r2scan": {"lattice_angstrom": [[11.361, 0.0, 0.0], [0.0, 11.361, 0.0], [0.0, 0.0, 31.164]], "sites_fractional": [["Ge", 0.9939, 0.9982, 0.4575], ["Ge", 0.208, 0.2314, 0.4634], ["Ge", 0.0123, 0.5146, 0.4521], ["Ge", 0.2318, 0.7194, 0.4476], ["Ge", 0.5072, 0.017, 0.4629], ["Ge", 0.727, 0.2416, 0.4529], ["Ge", 0.5211, 0.5404, 0.4518], ["Ge", 0.7269, 0.7425, 0.4486], ["Ge", 0.1178, 0.3679, 0.4111], ["Ge", 0.3613, 0.1266, 0.4185], ["Ge", 0.1223, 0.8755, 0.4118], ["Ge", 0.3769, 0.6246, 0.4031], ["Ge", 0.6177, 0.3829, 0.4105], ["Ge", 0.8613, 0.1168, 0.4118], ["Ge", 0.6113, 0.8823, 0.4098], ["Ge", 0.8679, 0.6231, 0.4092], ["Ge", 0.9931, 0.2441, 0.3655], ["Ge", 0.2494, 0.0005, 0.3666], ["Ge", 0.9981, 0.7493, 0.3652], ["Ge", 0.2473, 0.4914, 0.3638], ["Ge", 0.4924, 0.2479, 0.3677], ["Ge", 0.7447, 0.9952, 0.3637], ["Ge", 0.4973, 0.7548, 0.3618], ["Ge", 0.7484, 0.4972, 0.3637], ["Ge", 0.125, 0.125, 0.319], ["Ge", 0.375, 0.375, 0.319], ["Ge", 0.125, 0.625, 0.319], ["Ge", 0.375, 0.875, 0.319], ["Ge", 0.625, 0.125, 0.319], ["Ge", 0.875, 0.375, 0.319], ["Ge", 0.625, 0.625, 0.319], ["Ge", 0.875, 0.875, 0.319], ["Ge", 0.0, 0.0, 0.2734], ["Ge", 0.25, 0.25, 0.2734], ["Ge", 0.0, 0.5, 0.2734], ["Ge", 0.25, 0.75, 0.2734], ["Ge", 0.5, 0.0, 0.2734], ["Ge", 0.75, 0.25, 0.2734], ["Ge", 0.5, 0.5, 0.2734], ["Ge", 0.75, 0.75, 0.2734], ["Ge", 0.125, 0.375, 0.2278], ["Ge", 0.375, 0.125, 0.2278], ["Ge", 0.125, 0.875, 0.2278], ["Ge", 0.375, 0.625, 0.2278], ["Ge", 0.625, 0.375, 0.2278], ["Ge", 0.875, 0.125, 0.2278], ["Ge", 0.625, 0.875, 0.2278], ["Ge", 0.875, 0.625, 0.2278], ["Ge", 0.0, 0.25, 0.1823], ["Ge", 0.25, 0.0, 0.1823], ["Ge", 0.0, 0.75, 0.1823], ["Ge", 0.25, 0.5, 0.1823], ["Ge", 0.5, 0.25, 0.1823], ["Ge", 0.75, 0.0, 0.1823], ["Ge", 0.5, 0.75, 0.1823], ["Ge", 0.75, 0.5, 0.1823], ["Ge", 0.125, 0.125, 0.1367], ["Ge", 0.375, 0.375, 0.1367], ["Ge", 0.125, 0.625, 0.1367], ["Ge", 0.375, 0.875, 0.1367], ["Ge", 0.625, 0.125, 0.1367], ["Ge", 0.875, 0.375, 0.1367], ["Ge", 0.625, 0.625, 0.1367], ["Ge", 0.875, 0.875, 0.1367], ["Ge", 0.9991, 0.9985, 0.0944], ["Ge", 0.2545, 0.2487, 0.0884], ["Ge", 0.9993, 0.4968, 0.0903], ["Ge", 0.2548, 0.7482, 0.0933], ["Ge", 0.5002, 0.0008, 0.0897], ["Ge", 0.7492, 0.2576, 0.0903], ["Ge", 0.5109, 0.4904, 0.0896], ["Ge", 0.7522, 0.7548, 0.0889], ["Ge", 0.1245, 0.3744, 0.0431], ["Ge", 0.3798, 0.12, 0.0402], ["Ge", 0.1269, 0.877, 0.0522], ["Ge", 0.3876, 0.6279, 0.0498], ["Ge", 0.6223, 0.3592, 0.0358], ["Ge", 0.8819, 0.1285, 0.0507], ["Ge", 0.631, 0.8871, 0.0418], ["Ge", 0.8782, 0.6246, 0.0435], ["Ge", 0.0257, 0.2126, 0.0015], ["Ge", 0.2321, 0.9971, 0.0012], ["Ge", 0.035, 0.7339, 0.0057], ["Ge", 0.2483, 0.5208, 0.0071], ["Ge", 0.5222, 0.1928, 0.982], ["Ge", 0.7649, 0.0221, 0.9989], ["Ge", 0.518, 0.7402, 0.0017], ["Ge", 0.7322, 0.531, 0.9962], ["O", 0.9305, 0.5857, 0.7811], ["O", 0.2333, 0.3977, 0.8768], ["O", 0.9118, 0.3613, 0.6446], ["O", 0.7552, 0.112, 0.6395], ["O", 0.4999, 0.8502, 0.7232], ["O", 0.0345, 0.783, 0.9505], ["Al", 0.8877, 0.5147, 0.6347], ["Al", 0.5409, 0.3354, 0.8968], ["Al", 0.8363, 0.4407, 0.9027], ["Al", 0.3653, 0.886, 0.7436], ["O", 0.1402, 0.3371, 0.5975], ["O", 0.6139, 0.6583, 0.7047], ["O", 0.1924, 0.829, 0.882], ["Al", 0.9575, 0.5437, 0.5488], ["Al", 0.365, 0.573, 0.7758], ["O", 0.5546, 0.4373, 0.7185], ["Al", 0.2713, 0.2429, 0.8638], ["O", 0.2373, 0.9297, 0.5108], ["Al", 0.0948, 0.5851, 0.7879], ["Al", 0.0299, 0.314, 0.7769], ["Al", 0.4953, 0.5617, 0.6928], ["Al", 0.6848, 0.8784, 0.6027], ["Al", 0.6227, 0.7835, 0.7428], ["O", 0.7923, 0.5439, 0.8614], ["Al", 0.8665, 0.2017, 0.8248], ["O", 0.2463, 0.2903, 0.5125], ["O", 0.9785, 0.4087, 0.8897], ["Al", 0.077, 0.1907, 0.7086], ["O", 0.7417, 0.1239, 0.8034], ["O", 0.8402, 0.788, 0.8961], ["O", 0.2558, 0.651, 0.8003], ["O", 0.1255, 0.5934, 0.7325], ["O", 0.5962, 0.3342, 0.8133], ["Al", 0.7099, 0.1129, 0.6921], ["O", 0.6955, 0.1666, 0.5654], ["Al", 0.833, 0.4939, 0.8111], ["Al", 0.1752, 0.9866, 0.8733], ["O", 0.5552, 0.1233, 0.6793], ["O", 0.385, 0.4294, 0.5697], ["Al", 0.1243, 0.0175, 0.5277], ["O", 0.9543, 0.2782, 0.7264], ["O", 0.6163, 0.3537, 0.5473], ["Al", 0.4543, 0.9982, 0.568], ["O", 0.5128, 0.5882, 0.7991], ["Al", 0.2405, 0.3755, 0.5595], ["O", 0.8772, 0.3473, 0.806], ["Al", 0.5, 0.6541, 0.6002], ["O", 0.9155, 0.9481, 0.7928], ["O", 0.1635, 0.7685, 0.5747], ["O", 0.5779, 0.9904, 0.603], ["O", 0.2931, 0.2077, 0.8074], ["O", 0.4886, 0.9589, 0.5145], ["Al", 0.7793, 0.3211, 0.5512], ["Al", 0.2381, 0.6978, 0.8558], ["Al", 0.7418, 0.6254, 0.568], ["O", 0.9832, 0.9472, 0.5127], ["O", 0.4598, 0.783, 0.9526], ["O", 0.0265, 0.9888, 0.8993], ["O", 0.531, 0.9323, 0.8763], ["O", 0.8039, 0.2899, 0.4971], ["Al", 0.5299, 0.4225, 0.5904], ["Al", 0.5551, 0.2994, 0.6908], ["O", 0.2016, 0.5338, 0.5528], ["O", 0.3196, 0.1207, 0.6498], ["O", 0.8847, 0.6779, 0.5416], ["O", 0.3698, 0.6147, 0.7202], ["O", 0.7152, 0.2674, 0.7054], ["O", 0.3842, 0.8922, 0.7994], ["O", 0.4661, 0.079, 0.9491], ["O", 0.5285, 0.322, 0.9523], ["O", 0.3057, 0.7053, 0.4978], ["Al", 0.2267, 0.6702, 0.7042], ["Al", 0.1858, 0.0881, 0.6274], ["O", 0.0997, 0.4278, 0.804], ["O", 0.2498, 0.6276, 0.9095], ["Al", 0.5095, 0.6049, 0.8561], ["O", 0.0138, 0.5657, 0.6043], ["O", 0.7207, 0.5189, 0.7726], ["O", 0.7561, 0.8481, 0.6555], ["O", 0.0675, 0.1703, 0.6534], ["Al", 0.313, 0.2952, 0.7609], ["O", 0.8494, 0.5114, 0.6955], ["O", 0.1698, 0.992, 0.8141], ["Al", 0.573, 0.4486, 0.7767], ["O", 0.4997, 0.081, 0.8082], ["O", 0.0812, 0.0451, 0.7303], ["Al", 0.009, 0.1449, 0.9078], ["Al", 0.1571, 0.6238, 0.5967], ["O", 0.4059, 0.7178, 0.8629], ["Al", 0.573, 0.2111, 0.5333], ["O", 0.9876, 0.8385, 0.6972], ["Al", 0.8229, 0.6038, 0.7404], ["O", 0.6145, 0.1602, 0.8797], ["O", 0.8663, 0.1636, 0.8797], ["O", 0.4181, 0.2423, 0.8824], ["O", 0.8566, 0.9552, 0.9623], ["Al", 0.4992, 0.7956, 0.9], ["O", 0.7057, 0.778, 0.56], ["O", 0.7705, 0.9999, 0.7241], ["O", 0.1456, 0.1661, 0.8831], ["O", 0.1667, 0.9419, 0.6496], ["O", 0.9927, 0.4634, 0.5044], ["Al", 0.4635, 0.0834, 0.893], ["O", 0.3441, 0.9025, 0.5876], ["O", 0.7762, 0.6205, 0.6268], ["O", 0.8227, 0.9496, 0.5769], ["Al", 0.7624, 0.6629, 0.8983], ["Al", 0.3986, 0.1163, 0.696], ["O", 0.6314, 0.637, 0.4749], ["O", 0.4291, 0.4942, 0.4924], ["O", 0.0951, 0.6138, 0.847], ["O", 0.9036, 0.2258, 0.5766], ["Al", 0.6847, 0.7095, 0.658], ["O", 0.131, 0.1081, 0.9817], ["O", 0.4173, 0.2566, 0.719], ["O", 0.5657, 0.3082, 0.6322], ["O", 0.599, 0.5629, 0.5724], ["Al", 0.9342, 0.8788, 0.9228], ["O", 0.5725, 0.7656, 0.626], ["Al", 0.8472, 0.3519, 0.6968], ["O", 0.3379, 0.039, 0.7397], ["Al", 0.0427, 0.0275, 0.7867], ["O", 0.7988, 0.5504, 0.9417], ["Al", 0.8441, 0.8705, 0.7009], ["O", 0.1073, 0.6351, 0.4611], ["O", 0.8274, 0.4681, 0.57], ["O", 0.6274, 0.6398, 0.9835], ["O", 0.6135, 0.6891, 0.8854], ["O", 0.9509, 0.2249, 0.9519], ["O", 0.3265, 0.0425, 0.867], ["O", 0.1322, 0.0824, 0.5765], ["Al", 0.6041, 0.1852, 0.8225], ["Al", 0.3242, 0.0496, 0.8058], ["Al", 0.2897, 0.8105, 0.5399], ["O", 0.4696, 0.1547, 0.5696], ["Al", 0.8448, 0.8369, 0.5347], ["O", 0.7159, 0.3432, 0.9036], ["O", 0.3831, 0.6862, 0.5677], ["O", 0.3112, 0.447, 0.9643], ["Al", 0.3489, 0.5682, 0.5315], ["Al", 0.0961, 0.4624, 0.8612], ["O", 0.2225, 0.6875, 0.6464], ["Al", 0.5925, 0.1482, 0.6156], ["Al", 0.7403, 0.1907, 0.9134], ["Al", 0.8204, 0.0985, 0.5881], ["O", 0.2483, 0.8979, 0.9591], ["O", 0.2353, 0.823, 0.7207], ["Al", 0.1155, 0.9133, 0.7018], ["O", 0.4803, 0.5393, 0.6387], ["O", 0.005, 0.1725, 0.8017], ["O", 0.469, 0.4795, 0.8866], ["O", 0.5964, 0.1564, 0.4799], ["Al", 0.1933, 0.7634, 0.9364], ["O", 0.3809, 0.4235, 0.7776], ["O", 0.7998, 0.8455, 0.481], ["O", 0.6951, 0.1378, 0.9656], ["O", 0.1668, 0.6529, 0.9878], ["Al", 0.3205, 0.4883, 0.9115], ["Al", 0.5229, 0.9295, 0.8197], ["O", 0.7815, 0.757, 0.7346], ["Al", 0.7726, 0.9796, 0.7825], ["O", 0.1011, 0.1141, 0.4799], ["Al", 0.0134, 0.2726, 0.6133], ["Al", 0.2341, 0.833, 0.6196], ["O", 0.6501, 0.8781, 0.7907], ["O", 0.167, 0.2795, 0.7405]]}, "definitions": "The barrier for holes is the channel's valence edge less the insulator's, and that for electrons is the insulator's conduction edge less the channel's. By our own rule, the glass's valence edge passes over one filled level for every 20 anions, which in oxides usually puts it 0.2 to 0.7 eV under the highest, and with nitrogen can put it further. Its conduction edge passes over up to as many empty levels that are spread over fewer than ten atoms.", "run_times": ["r²SCAN and HSE06 on the channel's crystal in our DFT code (8 atoms): 44 s on 16 vCPUs (Intel Xeon).", "melt, quench and vibrations of the glass with PET-MAD, 6 runs (125 atoms): 1,840 to 2,189 s each on 4 vCPUs (Intel Xeon).", "r²SCAN relaxation of the glass in our DFT code, 6 runs (125 atoms): 111 to 282 s each on 16 vCPUs (AMD EPYC, Intel Xeon).", "levels of the glass in our DFT code, once with HSE06 and twice with dielectric-dependent PBE0, 6 runs (125 atoms): 141 to 354 s each on 16 vCPUs (AMD EPYC, Intel Xeon).", "melt and quench of the insulator on the channel with PET-MAD, 10 runs (254 atoms): 666 to 2,299 s each on 16 vCPUs (AMD EPYC, Intel Xeon).", "r²SCAN relaxation of the stack in our DFT code, 10 runs (254 atoms): 163 to 1,017 s each on 16 vCPUs (AMD EPYC, Intel Xeon)."]}